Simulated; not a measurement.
{"formula": "V9O22", "space_group": "P1", "property": "relaxed structure and formation energy", "method": {"name": "r²SCAN+U (U = 1 eV on V)", "program": "dft", "known_error": "On oxides and halides with a U in our tests, it missed measured formation enthalpies by 0.03 eV per atom and volumes by 1% on average. Its competing phases and elements may have used any of our builds. Put on one zero, their energies agreed within 0.13 meV per atom in nine of ten, but about one magnetic run in fifty ended in another state."}, "notes": ["The hull is built from a list of measured and predicted phases of these elements, in the same method. Most of those were relaxed by a learned potential and then loosely by DFT, which in a few left the potential's cell as it was.", "The energies of the metals with a U, and of O₂, F₂ and Cl₂, each have a shift that is fitted to measured formation enthalpies.", "A label such as V1 counts that element's sites, in the structure's order.", "The formation energy is relative to V's fitted energy and O₂'s fitted energy.", "In our tests on six oxides and oxyhalides of Ti or V with one d electron, the gap in r²SCAN with a U was 0.1 to 0.7 eV too narrow in three, but about 0.8 too wide in the three whose measured gaps are only 0.1 to 0.2 eV.", "r²SCAN+U can choose the wrong magnetic order, or give one to a crystal that really has none.", "A U can give moments to a compound with one d electron that really has none, as it does the metal SrVO₃, and VO₂, whose ions really pair."], "caution": "Some of these results are doubtful; see the notes after them.", "values": {"formation_energy_eV_per_atom": -2.226, "energy_above_hull_meV_per_atom": 87, "band_gap_eV": 0.61, "gap_is_direct": false, "least_direct_gap_eV": 0.75, "density_g_per_cm3": 3.69, "volume_Å3_per_atom": 11.76, "magnetic_order": "ferromagnetic", "kind_of_order_is_decided_in_this_method": false, "net_moment_μB_per_formula_unit": 1.0, "dimensions_of_bonding": 3, "is_polar": true, "nearest_neighbours_Å": {"V–O": 1.56}, "neighbours": {"V1, V4, V9 and V12": "4 O at 1.67 to 1.80 Å [VO₄ tetrahedron, angles 101 to 116°]", "V2": "6 O (1 at 1.56, 2 at 1.77 to 1.80, 2 at 2.09 to 2.11 and 1 at 2.39 Å) [VO₆ octahedron, uneven bonds, angles 71 to 104°]", "V3": "6 O (3 at 1.62 to 1.82 and 3 at 2.11 to 2.29 Å) [VO₆ octahedron, uneven bonds, angles 72 to 103°]", "V5 and V15": "6 O at 1.60 to 2.23 Å [VO₆ octahedron, uneven bonds, angles 74 to 106°]", "V6": "6 O at 1.68 to 2.22 Å [VO₆ octahedron, uneven bonds, angles 74 to 112°]", "V7": "6 O (4 at 1.62 to 1.91 and 2 at 2.20 to 2.31 Å) [VO₆ octahedron, uneven bonds, angles 77 to 103°]", "V8 and V16": "6 O (1 at 1.56 to 1.57, 4 at 1.77 to 2.06 and 1 at 2.35 to 2.44 Å) [VO₆ octahedron, uneven bonds, angles 71 to 106°]", "V10 and V17": "6 O (2 at 1.56 to 1.72 and 4 at 1.93 to 2.35 Å, the nearest two 103 to 105° apart) [VO₆ octahedron, uneven bonds, angles 72 to 105°]", "V11 and V14": "6 O (5 at 1.57 to 2.06 and 1 at 2.36 to 2.37 Å) [VO₆ octahedron, uneven bonds, angles 70 to 107°]", "V13": "6 O (2 at 1.64 to 1.65, 3 at 1.92 to 2.11 and 1 at 2.40 Å, the nearest two 101° apart) [VO₆ octahedron, uneven bonds, angles 71 to 101°]", "V18": "6 O (1 at 1.62 and 5 at 1.91 to 2.23 Å) [VO₆ octahedron, uneven bonds, angles 75 to 101°]", "O1 and O19": "2 V (1 at 1.60 to 1.62 and 1 at 2.35 to 2.36 Å) (101 to 103° apart)", "O2 and O9": "3 V (1 at 1.69 to 1.70 and 2 at 2.11 to 2.32 Å)", "O3, O14, O26, O28, O29, O32, O40 and O42": "2 V at 1.71 to 1.91 Å (123 to 138° apart)", "O4, O10, O24 and O43": "3 V (1 at 1.71 to 1.79 and 2 at 2.02 to 2.23 Å)", "O5": "3 V (1 at 1.76, 1 at 2.03 and 1 at 2.09 Å)", "O6, O11, O13, O21, O37 and O44": "1 V at 1.56 to 1.57 Å", "O7, O8, O12, O17, O20, O23, O25, O33 and O39": "2 V (1 at 1.62 to 1.69 and 1 at 1.91 to 2.14 Å) (125 to 145° apart)", "O15": "3 V (1 at 1.69, 1 at 2.19 and 1 at 2.40 Å)", "O16, O18, O27, O34 and O38": "3 V at 1.78 to 2.12 Å", "O22, O31 and O35": "3 V (1 at 1.70 to 1.73, 1 at 2.01 to 2.04 and 1 at 2.37 to 2.44 Å, the nearest two 119 to 149° apart)", "O30 and O36": "3 V (2 at 1.76 to 1.92 and 1 at 2.31 to 2.35 Å, the nearest two 127 to 147° apart)", "O41": "2 V at 1.62 and 2.18 Å (143° apart)"}, "shortest_distances_of_other_pairs_Å": {"V–V": 3.03}, "lowest_mixture_of_other_formulas": [{"formula": "V2O5", "space_group": "P4/n", "share_of_atoms": 0.847, "formation_energy_eV_per_atom": -2.296, "structure_is_from": "our own calculations"}, {"formula": "V6O13", "space_group": "Cm", "share_of_atoms": 0.153, "formation_energy_eV_per_atom": -2.406, "structure_is_from": "the Materials Project"}], "energy_above_that_mixture_meV_per_atom": 87}, "structure": {"cell": {"a": 5.522, "b": 9.531, "c": 13.85, "alpha": 90.02, "beta": 90.3, "gamma": 90.37}, "sites": [["V", "1a", 0, 0, 0], ["V", "1a", 0.0123, 0.316, 0.8508], ["V", "1a", 0.0066, 0.327, 0.3467], ["V", "1a", 0.0239, 0.6643, 0.5022], ["V", "1a", 0.0553, 0.8525, 0.7197], ["V", "1a", 0.2575, 0.543, 0.7116], ["V", "1a", 0.4554, 0.3367, 0.1927], ["V", "1a", 0.4698, 0.8387, 0.3586], ["V", "1a", 0.4777, 0.4964, 0.9323], ["V", "1a", 0.4767, 0.8015, 0.0734], ["V", "1a", 0.5288, 0.8173, 0.5783], ["V", "1a", 0.5015, 0.1669, 0.4222], ["V", "1a", 0.5528, 0.8346, 0.8555], ["V", "1a", 0.7095, 0.1058, 0.7029], ["V", "1a", 0.7329, 0.0529, 0.2027], ["V", "1a", 0.7746, 0.6036, 0.2364], ["V", "1a", 0.9628, 0.3276, 0.5674], ["V", "1a", 0.9692, 0.3531, 0.0677], ["O", "1a", 0.0324, 0.9924, 0.7822], ["O", "1a", 0.0156, 0.4949, 0.4654], ["O", "1a", 0.0179, 0.481, 0.7925], ["O", "1a", 0.036, 0.6626, 0.6263], ["O", "1a", 0.2047, 0.4125, 0.9632], ["O", "1a", 0.2355, 0.2403, 0.8059], ["O", "1a", 0.2409, 0.4151, 0.6286], ["O", "1a", 0.2316, 0.2579, 0.1293], ["O", "1a", 0.2392, 0.2473, 0.4544], ["O", "1a", 0.2643, 0.7482, 0.7869], ["O", "1a", 0.2501, 0.9027, 0.3034], ["O", "1a", 0.2534, 0.4003, 0.2954], ["O", "1a", 0.2487, 0.7451, 0.1275], ["O", "1a", 0.2764, 0.9004, 0.6281], ["O", "1a", 0.2606, 0.9199, 0.9689], ["O", "1a", 0.2998, 0.7522, 0.469], ["O", "1a", 0.4846, 0.4994, 0.8117], ["O", "1a", 0.4845, 0.6792, 0.9602], ["O", "1a", 0.4884, 0.4863, 0.1388], ["O", "1a", 0.5155, 0.6701, 0.6364], ["O", "1a", 0.4904, 0.1546, 0.6388], ["O", "1a", 0.5154, 0.9938, 0.4584], ["O", "1a", 0.5371, 0.986, 0.7977], ["O", "1a", 0.5111, 0.1679, 0.2989], ["O", "1a", 0.5148, 0.9865, 0.1319], ["O", "1a", 0.5261, 0.6771, 0.3008], ["O", "1a", 0.7222, 0.2418, 0.1429], ["O", "1a", 0.7191, 0.7309, 0.1325], ["O", "1a", 0.7277, 0.9313, 0.294], ["O", "1a", 0.7436, 0.9044, 0.9619], ["O", "1a", 0.7282, 0.4048, 0.9648], ["O", "1a", 0.7555, 0.2349, 0.7917], ["O", "1a", 0.7741, 0.7594, 0.7971], ["O", "1a", 0.7665, 0.9125, 0.6418], ["O", "1a", 0.7665, 0.757, 0.477], ["O", "1a", 0.7585, 0.4242, 0.2912], ["O", "1a", 0.759, 0.4101, 0.6206], ["O", "1a", 0.767, 0.2615, 0.4569], ["O", "1a", 0.9592, 0.4963, 0.1311], ["O", "1a", 0.9629, 0.1676, 0.6246], ["O", "1a", 0.9805, 0.1779, 0.2916], ["O", "1a", 0.9798, 0.0035, 0.1252], ["O", "1a", 0.9799, 0.1721, 0.9658], ["O", "1a", 0.9955, 0.6653, 0.295]], "relaxed_in": "r²SCAN+U (U = 1 eV on V)", "before_relaxation": {"source": "a calculated one from the Materials Project", "space_group": "P1", "cell": {"a": 5.611, "b": 9.712, "c": 13.977, "alpha": 90.23, "beta": 90.2, "gamma": 90.37}, "sites": [["V", "1a", 0, 0, 0], ["V", "1a", 0.0025, 0.3183, 0.855], ["V", "1a", 0.007, 0.3271, 0.3532], ["V", "1a", 0.0125, 0.6645, 0.5052], ["V", "1a", 0.0163, 0.8513, 0.7266], ["V", "1a", 0.2528, 0.5532, 0.7194], ["V", "1a", 0.4654, 0.3393, 0.2012], ["V", "1a", 0.4698, 0.8391, 0.3609], ["V", "1a", 0.4829, 0.4979, 0.9388], ["V", "1a", 0.4873, 0.8049, 0.0777], ["V", "1a", 0.5005, 0.8253, 0.5805], ["V", "1a", 0.5075, 0.1658, 0.4309], ["V", "1a", 0.5209, 0.8465, 0.8596], ["V", "1a", 0.7121, 0.111, 0.6997], ["V", "1a", 0.7408, 0.0567, 0.2082], ["V", "1a", 0.7777, 0.6033, 0.2395], ["V", "1a", 0.9732, 0.3354, 0.5734], ["V", "1a", 0.9782, 0.3531, 0.0731], ["O", "1a", 0.009, 0.994, 0.7896], ["O", "1a", 0.0116, 0.4908, 0.4705], ["O", "1a", 0.0129, 0.4849, 0.8001], ["O", "1a", 0.0225, 0.6669, 0.6309], ["O", "1a", 0.2106, 0.4116, 0.9688], ["O", "1a", 0.2282, 0.2425, 0.8072], ["O", "1a", 0.2412, 0.4214, 0.6347], ["O", "1a", 0.2424, 0.2598, 0.1356], ["O", "1a", 0.245, 0.2495, 0.459], ["O", "1a", 0.2453, 0.7513, 0.7918], ["O", "1a", 0.2517, 0.9044, 0.3031], ["O", "1a", 0.2562, 0.4005, 0.3013], ["O", "1a", 0.2562, 0.75, 0.1332], ["O", "1a", 0.257, 0.9033, 0.6348], ["O", "1a", 0.2633, 0.9146, 0.9673], ["O", "1a", 0.2883, 0.7558, 0.4725], ["O", "1a", 0.4842, 0.5042, 0.8168], ["O", "1a", 0.4895, 0.6794, 0.9665], ["O", "1a", 0.4979, 0.4901, 0.1465], ["O", "1a", 0.5, 0.6764, 0.6396], ["O", "1a", 0.5024, 0.1596, 0.6274], ["O", "1a", 0.5122, 0.9886, 0.4627], ["O", "1a", 0.516, 0.993, 0.7971], ["O", "1a", 0.5188, 0.1682, 0.3058], ["O", "1a", 0.5228, 0.989, 0.1346], ["O", "1a", 0.5267, 0.6759, 0.305], ["O", "1a", 0.7281, 0.2419, 0.148], ["O", "1a", 0.7292, 0.7328, 0.1379], ["O", "1a", 0.7302, 0.9306, 0.2976], ["O", "1a", 0.7354, 0.911, 0.9636], ["O", "1a", 0.7371, 0.4047, 0.9695], ["O", "1a", 0.7481, 0.2385, 0.7929], ["O", "1a", 0.7504, 0.7666, 0.8001], ["O", "1a", 0.7557, 0.9183, 0.6434], ["O", "1a", 0.7565, 0.7544, 0.4803], ["O", "1a", 0.7588, 0.4228, 0.2975], ["O", "1a", 0.7622, 0.4144, 0.6278], ["O", "1a", 0.7767, 0.2588, 0.4632], ["O", "1a", 0.9656, 0.4978, 0.1387], ["O", "1a", 0.9736, 0.1713, 0.6303], ["O", "1a", 0.9821, 0.177, 0.2952], ["O", "1a", 0.984, 0.0042, 0.1255], ["O", "1a", 0.9835, 0.1737, 0.9695], ["O", "1a", 0.9946, 0.6636, 0.3042]]}}, "notes_on_the_results": {"notes": ["DFT reaches this structure both by itself and after a learned potential has taken the relaxation's first steps. No distortion of lower symmetry was looked for, except any that an order of spins or orbitals brings, so the crystal may be unstable against one.", "The lowest orders that were compared lie within 1 meV per magnetic atom of each other, so in this method the crystal would order only below about 10 K, if at all, unless other pairs of spins couple more strongly.", "Through its 4 to 6 O, each V shares a face with 0 to 1 V, edges with 0 to 2 V, and corners with 4 to 8 V (V–O–V 117 to 154°).", "The V₂O₅ in the mixture lies 11 meV per atom below a measured form, which is in space group Pmmn (COD 2020756).", "No other structure of this formula was found to lie lower.", "The magnetic order is undecided, since the lowest states are too close to rank with confidence.", "Occupations of the d shells' natural orbitals, out of 1 for each spin, with U = 1 eV on V: V1, 0.35, 0.34, 0.33, 0.30, 0.27 in both spins; V2, majority 0.41, 0.35, 0.32 × 2, 0.28 and minority 0.40, 0.33, 0.31, 0.30, 0.23; V3, 0.38, 0.35, 0.31, 0.29, 0.27 in both spins; V4, majority 0.35 × 2, 0.33, 0.30, 0.27 and minority 0.35 × 2, 0.32, 0.28, 0.27. Other sites are left out.", "The electrons with a U may settle in several states, and this is the lowest that a search found in this cell.", "The band gap is indirect, from the zone-boundary point k = (0.5, 0, −0.5) to the zone-boundary point k = (0, 0.5, −0.5). Both edges of the gap belong to the majority spin. The least direct gap within one spin lies at the zone-boundary point k = (0, 0.5, 0). Here k is in the reciprocal axes of the conventional cell."]}, "run_times": {"relaxation_and_ground_state": ["The learned potential PET-OMat, first guess at the structure, which DFT may not use (62 atoms): 24 s on 4 vCPUs (AMD EPYC).", "r²SCAN+U single point, 34 runs: from 27 s (62 atoms, 8 k-points, spin-polarised, light settings) to 12 min (124 atoms, 30 k-points, spin-polarised) on 16 vCPUs (Intel Xeon), summing to 2.0 h.", "r²SCAN+U search for the lowest filling of the orbitals, 3 runs (62 atoms, 4 k-points, spin-polarised, light settings): 33 s to 1.9 min each on 16 vCPUs, summing to 3.4 min.", "r²SCAN+U relaxation, 4 runs (62 atoms): from 1.9 min (30 k-points, 9 steps) to 8.8 min (24 k-points, spin-polarised, 10 steps) on 16 vCPUs, summing to 16 min.", "r²SCAN+U single point with band energies, 2 runs (62 atoms, 60 k-points, spin-polarised): 3.4 min (bands at 36 k-points) and 6.6 min (bands at 107 k-points) on 16 vCPUs (Intel Xeon).", "Together these used 40 vCPU-hours."]}}